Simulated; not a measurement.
{"formula": "SrInGaF6", "space_group": "P312", "property": "effective masses", "method": {"name": "r²SCAN without spin–orbit coupling or phonons, as the bare bands' conductivity masses, averaged over each edge's carriers at 300 K", "program": "The DFT code and BoltzTraP2 26.3.1", "known_error": "In our tests against HSE06 with spin–orbit coupling, r²SCAN's mean masses were 8% off for the electrons of 12 semiconductors and 13% off for the holes of nine, which were mostly too light."}, "notes": ["A carrier's mass is the harmonic mean over directions.", "The distance to the next band is the least at one k-point, among the states within 0.1 eV of the edge.", "Spin–orbit coupling on its heavy atoms can change the masses markedly.", "Coordinates of k are in the reciprocal axes of the conventional cell.", "The remaining notes are on the crystal's structure and ground state.", "The gap of a halide in r²SCAN is typically 25 to 35% too narrow, by our tests."], "structure": {"cell": {"a": 5.924, "c": 5.395}, "sites": [["Sr", "1a", 0, 0, 0], ["In", "1d", "1/3", "2/3", 0.5], ["Ga", "1e", "2/3", "1/3", 0], ["F", "6l", 0.3961, 0.0721, 0.8014]], "relaxed_in": "r²SCAN", "starting_structure": "a calculated one from the Alexandria database"}, "values": {"electron_mass_mₑ": 0.7, "electron_masses_by_direction_mₑ": {"in the ab plane": 0.78, "along c": 0.58}, "electron_density_of_states_mass_mₑ": 0.83, "effective_density_of_conduction_states_at_300_K_per_cm3": 1.9e+19, "conduction_bottom_at": "A", "distance_to_the_next_conduction_band_eV": 1.27, "hole_mass_mₑ": 1.9, "hole_masses_by_direction_mₑ": {"in the ab plane": 1.9, "along c": 2.1}, "hole_density_of_states_mass_mₑ": 2.8, "effective_density_of_valence_states_at_300_K_per_cm3": 1.2e+20, "valence_top_at": "near k = (0.33, 0.33, 0.24)", "distance_to_the_next_valence_band_eV": 2.7}, "ground_state": {"method": "r²SCAN", "program": "dft", "energy_above_hull_meV_per_atom": 114, "magnetic_order": "none"}, "run_times": {"this_property": ["r²SCAN single point with band energies, 3 runs (9 atoms, 80 k-points): from 6 s (bands at 1 k-point) to 24 s (bands at 105 k-points) on 4 vCPUs (AMD EPYC), summing to 44 s.", "r²SCAN single point with band energies, 3 runs (9 atoms, 80 k-points): from 8 s (bands at 223 k-points) to 12 s (bands at 320 k-points) on 16 vCPUs (AMD EPYC), summing to 31 s.", "BoltzTraP2, band interpolation and Boltzmann transport (9 atoms, 2 bands, 340 irreducible k-points): 6 s on 4 vCPUs (AMD EPYC).", "Together these used 12 vCPU-minutes."]}}